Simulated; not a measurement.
{"formula": "V3W2", "space_group": "C2/m", "property": "orbital make-up of the electronic states", "method": {"name": "r²SCAN, with Löwdin's projections of the states", "program": "our DFT code", "known_error": "In our tests on 61 crystals, our DFT code and VASP agreed within 0.05 eV on a centre and 1 point on a share nine times in ten, but another choice of orbitals often changes a share by 10 to 60% of itself, and typically moves a centre by 0.1 eV, or by 0.3 for an early metal's d and 0.7 for a metal's p."}, "notes": ["Our DFT code projects the states on free atoms' orbitals, made orthogonal by Löwdin's method, and our own script averages over energy, so counts and shares are approximate.", "A shell's centre is the mean energy of the middle 80% of its filled states, over all its element's atoms, and its marks are the means around their 10% and 90% points. Its count includes its share of the bonds, so a formally empty shell has one too.", "Energies are from the Fermi level, and states are counted down to −17 eV. A shell may have gaps between its marks, so its centre is a mean and needn't be a level. Weight in a distant band can pull a mark far out, and the centre too.", "Densities of states are of both spins, and are converged to about 5%, except beside narrow peaks and in dips. Those at the Fermi level are averaged over about 0.1 eV, so beside a steep edge they take in its tail.", "The rest of the states lies in shells that aren't named, such as most elements' outer s, or in no orbital, as between the atoms. Most metals' empty p shells aren't projected on, so their neighbours' counts and shares take in part of that weight.", "These states are calculated without spin–orbit coupling, which would split W 5d."], "structure": {"cell": {"a": 12.638, "b": 4.261, "c": 5.367, "beta": 98.75}, "sites": [["V", "4i", 0.0999, 0, 0.4474], ["V", "4i", 0.0999, 0, 0.9495], ["V", "4i", 0.2988, 0, 0.8493], ["W", "4i", 0.2984, 0, 0.3462], ["W", "4i", 0.4998, 0, 0.2483]], "relaxed_in": "r²SCAN", "starting_structure": "a calculated one from the Alexandria database"}, "values": {"filled_shells": {"V 3d": {"electrons_per_atom": 3.9, "centre_eV": -1.47, "lower_mark_eV": -3.5, "upper_mark_eV": -0.3}, "W 5d": {"electrons_per_atom": 5.1, "centre_eV": -2.28, "lower_mark_eV": -4.0, "upper_mark_eV": -0.7}}, "states_at_the_fermi_level_per_eV_per_atom": 1.06, "mean_states_per_eV_per_atom_in_ranges_from_the_fermi_level": {"−1.5 to 0 eV": 1.45, "−0.3 to 0 eV": 1.34, "0 to 0.3 eV": 0.78, "0 to 1.5 eV": 0.56}, "shares_at_the_fermi_level_percent": {"V 3d": 67, "W 5d": 19, "the rest": 13}, "states_at_the_fermi_level_per_eV_per_atom_of_its_element": {"V 3d": 1.19, "W 5d": 0.5}}, "ground_state": {"method": "r²SCAN", "program": "our DFT code", "energy_above_hull_meV_per_atom": 5, "magnetic_order": "none"}, "notes_on_the_results": {"notes": ["Within 1.5 eV of the Fermi level the density of states, per eV and atom and averaged over about 0.1 eV, is highest (1.58) at −0.55 eV. It stays above half of that from −2.28 to +0.13 eV, which reaches beyond those 1.5 eV. Within 1.5 eV of the Fermi level it is lowest (0.39) at +0.70 eV."]}, "run_times": {"this_property": ["Our DFT code, r²SCAN single point with density of states (10 atoms, 567 k-points, 3,328-point k-mesh for the density of states): 47 s on 16 vCPUs (AMD EPYC)."]}}